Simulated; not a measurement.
{"formula": "SrTeO3", "space_group": "P2_1/c", "property": "vacancy", "of": {"defect": "Te vacancy", "charge": 0}, "method": {"name": "r²SCAN supercell, relaxed in a fixed cell", "program": "dft", "known_error": "In 25 pure metals the vacancy's energy was 0.3 eV from the measured one on average and up to 1.1 eV off, and five vacancies other than O's in compounds with a gap were 0.2 to 1.1 eV too low; no alloy or metallic compound was checked, and of magnetic compounds only two oxides, whose O vacancies were 0.3 and 0.9 eV too high."}, "notes": ["It is in a supercell of 80 atoms that repeats every 11.3 Å.", "In the compound the chemical potential of Te is at most its element's, and wherever it is lower, the vacancy costs less by as much.", "Only the neutral defect was calculated, though in a crystal with a gap a charged one may cost less.", "The values leave out spin–orbit coupling.", "The remaining notes are on the crystal's structure and ground state.", "The gap in r²SCAN is typically 20 to 30% too narrow, by our tests."], "caution": "Some of these results are doubtful; see the notes after them.", "structure": {"cell": {"a": 6.796, "b": 7.238, "c": 8.716, "beta": 126.73}, "sites": [["Sr", "4e", 0.139, 0.1286, 0.3695], ["Te", "4e", 0.372, 0.6689, 0.6048], ["O", "4e", 0.0881, 0.6839, 0.9799], ["O", "4e", 0.2221, 0.0297, 0.9368], ["O", "4e", 0.394, 0.5899, 0.8189]], "relaxed_in": "r²SCAN", "starting_structure": "a calculated one from the Materials Project"}, "values": {"formation_energy_with_its_atom_put_in_its_element_eV": 5.75, "element_as": "trigonal Te (space group P3_121)", "change_of_net_moment_muB": 0.0}, "ground_state": {"method": "r²SCAN", "program": "dft", "energy_above_hull_meV_per_atom": 0, "magnetic_order": "none"}, "notes_on_the_results": {"notes": ["Those differ slightly, which adds to the error of any difference between the runs, and can by itself fail a check.", "With no atom moved, it would take 12.00 eV in a run without spin, and perhaps far less with spin.", "Relaxing moves the nearest atoms: 3 O by 0.03 to 1.25 Å inwards. That counts only the distance from the site, and the whole move is up to 1.86 Å. The distances that shorten by 0.4 Å or more, to under 3.6 Å, are 1 O–Sr from 3.59 to 2.79 Å, 1 O–O from 2.92 to 1.46 Å, 1 O–O from 2.77 to 1.47 Å, 1 O–Sr from 4.72 to 3.22 Å, 1 O–Sr from 4.79 to 3.59 Å, 1 O–O from 2.90 to 2.39 Å and 1 more, which may include new bonds.", "The crystal's gap in r²SCAN is 4.13 eV, and the vacancy leaves 2.0 electrons in it, about 1.7 eV above the valence band.", "A learned potential (PET-OMat) gave DFT its first guess. It also pushed the atoms around this vacancy to look for other minima, and the lowest that it reached in that way led DFT to the form that counts. Such a search can miss a still lower one. Six further starting structures for DFT had a new bond between two of the vacancy's anions, or one anion moved into the empty site. Those gave no clearly lower form. Also relaxed: the same site from the undistorted crystal, 0.04 eV higher (its largest move is O's 1.27 Å, its shortest new contact is O–O at 1.33 Å and its highest filled level lies about 1.0 eV above the valence band); the same site from a starting structure with bonded anions, 0.13 eV higher (its largest move is O's 1.80 Å, its shortest new contact is O–O at 1.51 Å and its highest filled level lies about 1.9 eV above the valence band); the same site from a starting structure with an anion in the empty site, 0.13 eV higher (its largest move is O's 1.65 Å, its shortest new contact is O–O at 1.44 Å and its highest filled level lies about 1.9 eV above the valence band); the same site from a starting structure with an anion in the empty site, 0.50 eV higher."]}, "run_times": {"this_property": ["The learned potential PET-OMat, relaxations of a supercell with a vacancy (79 atoms, 1 defect position): 1.9 min on 16 vCPUs (AMD EPYC).", "r²SCAN relaxation in a fixed cell, 11 runs (9 k-points): from 47 s (80 atoms, 5 steps) to 2.5 min (79 atoms, 15 steps) on 16 vCPUs (AMD EPYC), summing to 19 min.", "r²SCAN single point, 21 runs (79 atoms): from 32 s (12 k-points) to 95 s (12 k-points, spin-polarised) on 16 vCPUs, summing to 20 min.", "r²SCAN single point, 2 runs (20 atoms): 13 s (36 k-points) and 17 s (48 k-points) on 4 vCPUs (AMD EPYC).", "r²SCAN single point, 4 runs (79 atoms, 9 k-points, spin-polarised): 3.9 to 29 min each on 16 vCPUs (AMD EPYC), summing to 66 min.", "Together these used 29 vCPU-hours.", "Its runs, timed or not, include those on the perfect crystal, but not any shared ones behind its element's energy."]}}